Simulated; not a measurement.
{"formula": "YN", "space_group": "Fm-3m", "property": "relaxed structure and ground state", "method": {"name": "r²SCAN", "program": "ABINIT 10.8.3", "in_general": "The crystal is relaxed with density functional theory in ABINIT, a plane-wave PAW code, using r²SCAN, a meta-GGA functional, with spin. DFT starts from a learned potential's guess (PET-MAD or PET-OMat) where that lies near the starting structure, and from the starting structure too where the guess goes far. A few collinear magnetic orders are tried wherever a moment survives, and the relaxation keeps the starting symmetry unless such an order lowers it. All this is at 0 K, for perfectly ordered crystals, without zero-point energy, spin–orbit coupling, a Hubbard U or long-range dispersion forces. ABINIT's PAW files are the JTH set, which was made with PBE.", "caveats": ["With this program's PAW files, the formation energies of some oxides, nitrides and fluorides lay 0.04 to 0.07 eV per atom from another program's in tests."]}, "values": {"volume_Å3_per_atom": 14.66, "density_g_per_cm3": 5.83, "formation_energy_eV_per_atom": -1.954, "band_gap_eV": 0.58, "least_direct_gap_eV": 0.98, "magnetic_order": "none"}, "structure": {"cell": {"a": 4.894}, "sites": [["Y", "4a", 0, 0, 0], ["N", "4b", 0.5, 0.5, 0.5]], "relaxed_in": "r²SCAN", "starting_structure": "a measured one from the Crystallography Open Database", "before_relaxation": {"space_group": "Fm-3m", "cell": {"a": 4.894}, "sites": [["Y", "4a", 0, 0, 0], ["N", "4b", 0.5, 0.5, 0.5]]}}, "measured": ["Measured at an unlisted temperature: a = 4.894 Å (High Temperatures-High Pressures 22, 453, 1990; COD 1538753). The relaxed volume is the same."], "notes_on_the_results": {"notes": ["Relaxed YN: space group Fm-3m, 2 atoms in the primitive cell, 14.66 Å³ per atom, 5.83 g/cm³", "Neighbours: Y has 6 N at 2.45 Å and 12 Y at 3.46 Å [YN₆ octahedron]. N has 6 Y at 2.45 Å.", "Formation energy: −1.954 eV per atom, from hcp Y (space group P6_3/mmc, ferromagnetic in r²SCAN, unlike the real metal; the moments lower it by about 40 meV per atom) and N₂ molecules.", "Magnetism: no moments survive from a start with parallel spins.", "Band gap (r²SCAN): 0.58 eV, indirect, from Γ to X. The least direct gap is 0.98 eV, at X."]}, "run_times": {"this_calculation": ["ABINIT, r²SCAN single point, 3 runs (2 atoms): from 27 s (9×9×9 k-mesh) to 53 s (6×6×6 k-mesh, spin-polarised, light settings) on 16 vCPUs (AMD EPYC), summing to 1.9 min.", "The learned potential PET-OMat, finite-difference Hessian to precondition DFT's relaxation (2 atoms): 8 s on 4 vCPUs (AMD EPYC).", "ABINIT, r²SCAN relaxation (2 atoms, 7×7×7 k-mesh, 2 steps): 31 min on 16 vCPUs (AMD EPYC).", "ABINIT, r²SCAN single point with band energies (2 atoms, 9×9×9 k-mesh, bands at 151 k-points): 41 s on 16 vCPUs (AMD EPYC).", "Together these used 9.0 vCPU-hours."]}}